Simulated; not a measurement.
{"film": "amorphous In–Ga–Zn oxide (In:Ga:Zn = 2:3:1)", "defect": "two H in an oxygen vacancy", "method": "Plane-wave PAW DFT in our DFT code, at the one k-point (¼, ¼, ¼) and at the film's own fixed lattice. r²SCAN found the structures, with the middle of a smooth cutoff at 330 eV in the searches and then at 540 eV. HSE06, DD-PBE0 and HISS are single points at those structures, at 510 eV. DD-PBE0 has 1/ε∞ = 0.282 of exact exchange, by the film's calculated ε∞, and HISS is a double range-separated hybrid. An even number of electrons was relaxed without spin, and then tested for a lower magnetic state in r²SCAN, but in the hybrids only at saddles with a narrow gap. \"HSE06, relaxed\" is no single point, but has each structure converged again in HSE06. At each charge DFT relaxed starting structures about the site, and for a full shell that stayed there a learned potential proposed more. The lowest form at the site was taken, which needn't be the lowest in the cell. Where hops were searched, it then settled, step by step, into any lower minimum that it reaches with its electrons kept, either over less than 0.2 eV or, if that minimum is no hop away, by a way no higher than its lowest hop. Values are for the settled form unless they say otherwise. At charge 0 only forms with both H on metals were searched, and others may lie lower. At +2, which was searched less widely, the pair is H₂, or one H on metal with a hydroxyl near it. A formation energy has the Fermi level at the conduction edge, counts O from ½O₂ and H from ½H₂ at rest, and has Kumagai and Oba's correction for a charge's images. A level (q/q′) is the Fermi level at which those charges tie. Levels are counted from the same method's conduction edge in the perfect cell, with its atoms at rest, so a negative one is in the gap and a positive one in the band. A hop moves an O or H by over 1.5 Å to another site, or changes what an H is bonded to. It keeps any trapped electrons at every minimum and saddle on its way, and in r²SCAN has a barrier back of at least 0.15 eV. Its barrier is r²SCAN's highest saddle over the start, with no zero-point energy or correction for images. Where it has several, those within 0.1 eV of that one were tested too, and some lower ones, as where its prefactor is large. Its rate adds the waiting time over any of them that lengthens the wait by a quarter or more in some method. An untested one may still be the slowest. A rate is along that one way, and counts no time in any minimum but the start. A hop's end may fall further. A single hop may be undone, so these aren't the activation energies of diffusion. Rates are from harmonic transition-state theory with quantum modes and no thermal expansion, times Skodje and Truhlar's tunnelling factor for a parabolic barrier. A prefactor is one saddle's rate divided by exp(−barrier/kT), so it includes the zero-point energy, which the barrier leaves out. Every method's rate has r²SCAN's prefactor, in which any other mode within 15 cm⁻¹ of zero counts as 15. A site that has no such form, as one that traps nothing, has no value. A hop is a site's lowest of its sort in r²SCAN, even where the defect would sooner ionise. A site has no value where none of that sort was converged, and may have none where its search suggests a lower one, so those that have one needn't be typical. Nor has it one in a method in which the hop is shallow, with a filled level at its start or a counted saddle over the conduction edge or within 0.3 eV of it. Two sites of a cell that give the same values, as where they lead to one form, count once. Each quantity is over the sites that have it in all the methods shown, and a method that lacks over a fifth of its sites isn't shown. Sites are grouped by the metals about the vacant site, the hydroxyl's O or the hydride, and for a level about the O that was taken out.", "film's_making": "The film is modelled by 8 cubic, periodic and stoichiometric cells of 174 atoms, with no surface and no hydrogen of their own. A learned potential cooled each from a melt, at 10 K/ps from 1,900 to 700 K, at no pressure. r²SCAN relaxed the cells to zero pressure, though a cube keeps a shear stress of about 1 GPa, and aged them: it put a vacancy (neutral, and +2) or a proton at each O, or a hydride beside each metal atom, relaxed, undid that and relaxed again, and kept any form that was over 0.04 eV lower with no O–O or metal–metal bond. A wider search can still find lower ones. A sputtered or ALD film isn't made so, and its structure may differ.", "known_errors": {"levels": "At 34 sites r²SCAN's search was repeated with twice the effort and another seed. Of their 60 forms, 49 kept their energy within 0.05 eV. Seven came out lower, by up to 0.4 eV (about 30% of r²SCAN's gap), and four higher, by up to 0.75. Forms in five compositions were relaxed again in cells eight times as large, in r²SCAN at the lower cutoff and with no new search. Some bare vacancies then gave their electrons to the band, and fell by 0.4 to 1.5 eV (30% of r²SCAN's gap or more), so the small cell can hold forms that a film wouldn't. They were all three neutral ones whose filled level lay within 0.3 eV of the conduction edge, three of 13 from there to 0.7, and seven of nine at +1 within 0.6, but none of 13 deeper forms. With electrons kept at the defect, 39 levels moved by 0.05 eV (root mean square; 4% of that gap), and 81 formation energies by 0.06, but 20 others, in which more than five atoms move over 0.5 Å, by 0.18 (15%). At the same structures, 16 r²SCAN levels differed in VASP by 0.04 eV, and 40 formation energies by 0.07 (root mean squares; 3 and 5% of the gap). From each method's conduction edge, 29 levels lay on average 0.57 eV higher in r²SCAN than in the RPA with G₀W₀'s edge, and 0.40 higher in HSE06 (19 and 14% of G₀W₀'s gap). DD-PBE0's and HISS's differed from the RPA's by 2 and 5% of it (root mean squares), though their gaps are 17% wider.", "hops": "At 34 sites r²SCAN's search was repeated with twice the effort and another seed. Of their 50 lowest barriers, 37 stayed within 0.05 eV. The rest moved by a median of 24%, and three several-fold, mostly as the defect began in another form. At the full cutoff and with opposite finite differences, 12 hops' r²SCAN prefactors moved by 0.08 of a decade (root mean square; 20%), but the harmonic approximation itself wasn't tested. Converged again in cells eight times as large, in r²SCAN at the lower cutoff, 61 barriers moved by 0.10 eV (root mean square; 12% of their mean), and most where the defect rearranges the film widely. Nine more had saddles whose filled level lay over r²SCAN's conduction edge or within 0.3 eV of it, and at least four of those ionised. Even with their electrons kept at the defect, the nine fell by 25% on average (17% in HSE06 at those structures), and two by over 75%. At the same structures, 31 r²SCAN barriers differed in VASP by 0.05 eV (root mean square; 6%). Against the RPA at the same structures, 36 barriers of defects with H were on average 12% lower in r²SCAN, and 7 to 8% in HSE06 and DD-PBE0, while HISS's scattered by 12%. For 24 of bare vacancies, the root mean square difference was 5% in HSE06 and DD-PBE0, 10% in r²SCAN and 14% in HISS."}, "lab_check": {"levels": "We found no measured thermodynamic level or formation energy of this defect in an amorphous film, so those and their trends with composition are unchecked. HSE06's gap of amorphous InGaZnO₄ is 21% under measured ones, and DD-PBE0's and HISS's are 8 to 9% over.", "hops": "We found no measured barrier or rate that is known to be this defect's, so these values are unchecked. Models of films' anneals and transistors' drift that were built on like calculations have missed their tests against measurements."}, "density_g/cm³": 5.81, "sites": "8 in 8 cells, each chosen at random, apart from its cell's others", "of_which_are_in_a_lower_form_of_their_cell,_to_which_the_defect_led,_and_needn't_be_typical": 1, "mean_gap_eV": {"r²SCAN": 1.55, "HSE06": 2.66, "DD-PBE0": 3.67, "HISS": 3.62, "HSE06, relaxed": 2.72}, "sites_that_trap_no_further_electrons_in_r²SCAN,_which_alone_searched_them": 0, "other_sites_by_their_stable_charge_at_the_conduction_edge,_before_any_hop": {"r²SCAN": {"+2": 8}, "HSE06": {"+2": 8}, "DD-PBE0": {"+2": 5, "0": 3}, "HISS": {"+2": 5, "0": 3}, "HSE06, relaxed": {"+2": 8}}, "sites_whose_lowest_way_out_found_in_r²SCAN_is_to_ionise,_by_charge": {"0": 1}, "the level (+2/0) from the conduction edge, in eV": {"sites": 8, "mean": {"r²SCAN": 0.68, "HSE06": 0.5, "DD-PBE0": 0.07, "HISS": 0.11, "HSE06, relaxed": 0.46}, "standard_deviation": {"r²SCAN": 0.14, "HSE06": 0.16, "DD-PBE0": 0.17, "HISS": 0.19, "HSE06, relaxed": 0.16}, "least": {"r²SCAN": 0.47, "HSE06": 0.26, "DD-PBE0": -0.18, "HISS": -0.16, "HSE06, relaxed": 0.23}, "most": {"r²SCAN": 0.88, "HSE06": 0.7, "DD-PBE0": 0.28, "HISS": 0.35, "HSE06, relaxed": 0.67}}, "the level (+2/0) from the conduction edge once each charge has made the most downhill of its lowest few hops, if any, in eV": {"sites": 8, "mean": {"r²SCAN": 0.65, "HSE06": 0.47, "DD-PBE0": 0.05, "HISS": 0.1, "HSE06, relaxed": 0.43}, "standard_deviation": {"r²SCAN": 0.2, "HSE06": 0.21, "DD-PBE0": 0.2, "HISS": 0.21, "HSE06, relaxed": 0.2}, "least": {"r²SCAN": 0.27, "HSE06": 0.08, "DD-PBE0": -0.34, "HISS": -0.25, "HSE06, relaxed": 0.04}, "most": {"r²SCAN": 0.88, "HSE06": 0.7, "DD-PBE0": 0.28, "HISS": 0.35, "HSE06, relaxed": 0.67}}, "the formation energy at charge +2, in eV": {"sites": 8, "mean": {"r²SCAN": 2.72, "HSE06": 2.98, "DD-PBE0": 3.85, "HISS": 3.95, "HSE06, relaxed": 3.06}, "standard_deviation": {"r²SCAN": 0.53, "HSE06": 0.53, "DD-PBE0": 0.54, "HISS": 0.56, "HSE06, relaxed": 0.54}, "least": {"r²SCAN": 1.67, "HSE06": 1.86, "DD-PBE0": 2.71, "HISS": 2.7, "HSE06, relaxed": 1.93}, "most": {"r²SCAN": 3.42, "HSE06": 3.64, "DD-PBE0": 4.5, "HISS": 4.55, "HSE06, relaxed": 3.78}}, "the formation energy at charge 0, in eV": {"sites": 8, "mean": {"r²SCAN": 4.08, "HSE06": 3.98, "DD-PBE0": 3.99, "HISS": 4.17, "HSE06, relaxed": 3.98}, "standard_deviation": {"r²SCAN": 0.42, "HSE06": 0.41, "DD-PBE0": 0.42, "HISS": 0.45, "HSE06, relaxed": 0.41}, "least": {"r²SCAN": 3.35, "HSE06": 3.26, "DD-PBE0": 3.27, "HISS": 3.39, "HSE06, relaxed": 3.26}, "most": {"r²SCAN": 4.61, "HSE06": 4.48, "DD-PBE0": 4.48, "HISS": 4.63, "HSE06, relaxed": 4.48}}, "the energy of filling the same site's vacancy from H₂, from charge 0 to 0, for each H and with electrons at the conduction edge, in eV": {"sites": 7, "mean": {"r²SCAN": 0.21, "HSE06": 0.27, "DD-PBE0": 0.24, "HISS": 0.15, "HSE06, relaxed": 0.26}, "standard_deviation": {"r²SCAN": 0.17, "HSE06": 0.18, "DD-PBE0": 0.18, "HISS": 0.2, "HSE06, relaxed": 0.18}, "least": {"r²SCAN": 0.04, "HSE06": 0.04, "DD-PBE0": -0.01, "HISS": -0.15, "HSE06, relaxed": 0.03}, "most": {"r²SCAN": 0.46, "HSE06": 0.5, "DD-PBE0": 0.49, "HISS": 0.44, "HSE06, relaxed": 0.5}}, "the energy of filling the same site's vacancy from H₂, from charge +2 to 0, for each H and with electrons at the conduction edge, in eV": {"sites": 7, "mean": {"r²SCAN": 0.25, "HSE06": 0.09, "DD-PBE0": -0.36, "HISS": -0.34, "HSE06, relaxed": 0.05}, "standard_deviation": {"r²SCAN": 0.4, "HSE06": 0.43, "DD-PBE0": 0.44, "HISS": 0.45, "HSE06, relaxed": 0.43}, "least": {"r²SCAN": -0.33, "HSE06": -0.51, "DD-PBE0": -0.96, "HISS": -0.91, "HSE06, relaxed": -0.52}, "most": {"r²SCAN": 0.83, "HSE06": 0.72, "DD-PBE0": 0.27, "HISS": 0.3, "HSE06, relaxed": 0.7}}, "the barrier of the lowest hop found at charge 0 (from two H on metals to one H on metal and a hydroxyl), in eV": {"sites": 7, "mean": {"r²SCAN": 1.39, "HSE06": 1.43, "DD-PBE0": 1.48, "HISS": 1.67, "HSE06, relaxed": 1.43}, "standard_deviation": {"r²SCAN": 0.6, "HSE06": 0.61, "DD-PBE0": 0.63, "HISS": 0.69, "HSE06, relaxed": 0.59}, "least": {"r²SCAN": 0.95, "HSE06": 0.94, "DD-PBE0": 0.96, "HISS": 1.02, "HSE06, relaxed": 0.95}, "most": {"r²SCAN": 2.66, "HSE06": 2.74, "DD-PBE0": 2.82, "HISS": 3.12, "HSE06, relaxed": 2.69}}, "log10 of the rate per second of the lowest hop found at charge 0 (from two H on metals to one H on metal and a hydroxyl), at 100 °C": {"sites": 6, "mean": {"r²SCAN": -4.2, "HSE06": -4.8, "DD-PBE0": -5.5, "HISS": -8.0, "HSE06, relaxed": -4.7}, "standard_deviation": {"r²SCAN": 8.0, "HSE06": 8.1, "DD-PBE0": 8.3, "HISS": 9.2, "HSE06, relaxed": 7.9}}, "log10 of the rate per second of the lowest hop found at charge 0 (from two H on metals to one H on metal and a hydroxyl), at 250 °C": {"sites": 6, "mean": {"r²SCAN": 0.8, "HSE06": 0.3, "DD-PBE0": -0.2, "HISS": -2.0, "HSE06, relaxed": 0.4}, "standard_deviation": {"r²SCAN": 5.6, "HSE06": 5.7, "DD-PBE0": 5.9, "HISS": 6.5, "HSE06, relaxed": 5.5}}, "log10 of the rate per second of the lowest hop found at charge 0 (from two H on metals to one H on metal and a hydroxyl), at 400 °C": {"sites": 6, "mean": {"r²SCAN": 3.6, "HSE06": 3.2, "DD-PBE0": 2.8, "HISS": 1.5, "HSE06, relaxed": 3.3}, "standard_deviation": {"r²SCAN": 4.3, "HSE06": 4.3, "DD-PBE0": 4.4, "HISS": 4.9, "HSE06, relaxed": 4.2}}, "the barrier of the lowest hop found at charge 0 (H moves among the metals), in eV": {"sites": 7, "mean": {"r²SCAN": 0.98, "HSE06": 1.02, "DD-PBE0": 1.05, "HISS": 1.16, "HSE06, relaxed": 1.03}, "standard_deviation": {"r²SCAN": 0.46, "HSE06": 0.51, "DD-PBE0": 0.54, "HISS": 0.62, "HSE06, relaxed": 0.51}, "least": {"r²SCAN": 0.25, "HSE06": 0.17, "DD-PBE0": 0.13, "HISS": 0.01, "HSE06, relaxed": 0.18}, "most": {"r²SCAN": 1.59, "HSE06": 1.73, "DD-PBE0": 1.79, "HISS": 1.97, "HSE06, relaxed": 1.73}, "note": "In r²SCAN the defect would probably ionise first at 1 of them."}, "log10 of the rate per second of the lowest hop found at charge 0 (H moves among the metals), at 100 °C": {"sites": 7, "mean": {"r²SCAN": 0.1, "HSE06": -0.5, "DD-PBE0": -0.9, "HISS": -2.4, "HSE06, relaxed": -0.6}, "standard_deviation": {"r²SCAN": 5.6, "HSE06": 6.4, "DD-PBE0": 6.7, "HISS": 7.9, "HSE06, relaxed": 6.4}, "note": "At 1 of the 8 sites the hop is too fast for the theory in some method, and the mean takes its formula's rate all the same, up to kT/h."}, "log10 of the rate per second of the lowest hop found at charge 0 (H moves among the metals), at 250 °C": {"sites": 7, "mean": {"r²SCAN": 3.7, "HSE06": 3.3, "DD-PBE0": 3.1, "HISS": 2.0, "HSE06, relaxed": 3.2}, "standard_deviation": {"r²SCAN": 3.9, "HSE06": 4.5, "DD-PBE0": 4.7, "HISS": 5.6, "HSE06, relaxed": 4.5}, "note": "At 1 of the 8 sites the hop is too fast for the theory in some method, and the mean takes its formula's rate all the same, up to kT/h."}, "log10 of the rate per second of the lowest hop found at charge 0 (H moves among the metals), at 400 °C": {"sites": 7, "mean": {"r²SCAN": 5.8, "HSE06": 5.4, "DD-PBE0": 5.3, "HISS": 4.4, "HSE06, relaxed": 5.4}, "standard_deviation": {"r²SCAN": 3.0, "HSE06": 3.4, "DD-PBE0": 3.6, "HISS": 4.3, "HSE06, relaxed": 3.4}, "note": "At 1 of the 8 sites the hop is too fast for the theory in some method, and the mean takes its formula's rate all the same, up to kT/h."}, "the barrier of the lowest hop found at charge 0 (from two H on metals to H₂), in eV": {"sites": 8, "mean": {"HSE06": 1.43, "DD-PBE0": 1.5, "HISS": 1.71, "HSE06, relaxed": 1.43}, "standard_deviation": {"HSE06": 0.23, "DD-PBE0": 0.23, "HISS": 0.26, "HSE06, relaxed": 0.23}, "least": {"HSE06": 1.09, "DD-PBE0": 1.15, "HISS": 1.34, "HSE06, relaxed": 1.09}, "most": {"HSE06": 1.76, "DD-PBE0": 1.83, "HISS": 2.09, "HSE06, relaxed": 1.76}, "note": "In r²SCAN the defect would probably ionise first at 1 of them, and the hop is shallow at 2 of them, where a larger cell would probably lower its barrier."}, "log10 of the rate per second of the lowest hop found at charge 0 (from two H on metals to H₂), at 100 °C": {"sites": 8, "mean": {"HSE06": -4.7, "DD-PBE0": -5.6, "HISS": -8.4, "HSE06, relaxed": -4.7}, "standard_deviation": {"HSE06": 3.2, "DD-PBE0": 3.2, "HISS": 3.5, "HSE06, relaxed": 3.2}}, "log10 of the rate per second of the lowest hop found at charge 0 (from two H on metals to H₂), at 250 °C": {"sites": 8, "mean": {"HSE06": 0.5, "DD-PBE0": -0.2, "HISS": -2.2, "HSE06, relaxed": 0.5}, "standard_deviation": {"HSE06": 2.2, "DD-PBE0": 2.3, "HISS": 2.4, "HSE06, relaxed": 2.2}}, "log10 of the rate per second of the lowest hop found at charge 0 (from two H on metals to H₂), at 400 °C": {"sites": 8, "mean": {"HSE06": 3.4, "DD-PBE0": 2.9, "HISS": 1.4, "HSE06, relaxed": 3.4}, "standard_deviation": {"HSE06": 1.7, "DD-PBE0": 1.7, "HISS": 1.9, "HSE06, relaxed": 1.7}}}